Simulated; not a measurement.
{"formula": "SrSeO4", "space_group": "P2_1/c", "property": "relaxed structure and ground state", "method": {"name": "r²SCAN", "program": "VASP 6.6.1", "in_general": "The crystal is relaxed with density functional theory in VASP, a plane-wave PAW code, using r²SCAN, a meta-GGA functional, with spin. DFT starts from a learned potential's guess (PET-MAD or PET-OMat) where that lies near the starting structure, and from the starting structure too where the guess goes far. A few collinear magnetic orders are tried wherever a moment survives, and the relaxation keeps the starting symmetry unless such an order lowers it. All this is at 0 K, for perfectly ordered crystals, without zero-point energy, spin–orbit coupling, a Hubbard U or long-range dispersion forces. VASP gives the energies, forces and stresses, and our own optimiser moves the atoms and the cell, with the stress corrected for the finite cutoff."}, "structure": {"cell": {"a": 6.874, "b": 7.36, "c": 8.667, "beta": 127}, "sites": [["Sr", "4e", 0.179, 0.1568, 0.2796], ["Se", "4e", 0.3085, 0.6649, 0.1935], ["O", "4e", 0.1161, 0.662, 0.6146], ["O", "4e", 0.191, 0.5046, 0.2472], ["O", "4e", 0.329, 0.6096, 0.0193], ["O", "4e", 0.4105, 0.2153, 0.1239]], "relaxed_in": "r²SCAN", "starting_structure": "a measured one from the Crystallography Open Database", "before_relaxation": {"space_group": "P2_1/c", "cell": {"a": 6.874, "b": 7.34, "c": 8.656, "beta": 127.08}, "sites": [["Sr", "4e", 0.1779, 0.1577, 0.2792], ["Se", "4e", 0.3078, 0.6651, 0.1936], ["O", "4e", 0.1158, 0.6625, 0.6154], ["O", "4e", 0.1932, 0.5052, 0.2484], ["O", "4e", 0.3257, 0.6094, 0.0192], ["O", "4e", 0.412, 0.2167, 0.1248]]}}, "values": {"volume_Å3_per_atom": 14.59, "density_g_per_cm3": 4.37, "formation_energy_eV_per_atom": -1.858, "cohesive_energy_eV_per_atom": 4.45, "band_gap_eV": 4.62, "least_direct_gap_eV": 4.63, "magnetic_order": "none"}, "measured": ["Measured at an unlisted temperature: a = 6.874 Å, b = 7.340 Å, c = 8.656 Å and β = 127.08° (Effenberger and Pertlik, Zeitschrift für Kristallographie, 1986; COD 9014342). The relaxed volume is 0.5% larger. In the measured cell, the relaxed fractional coordinates put every atom within 0.03 Å of its measured place."], "notes_on_the_results": {"notes": ["Relaxed SrSeO₄: space group P2_1/c, 24 atoms in the primitive cell, 14.59 Å³ per atom, 4.37 g/cm³", "Neighbours: Sr has 9 O at 2.57 to 3.00 Å [1 more O at 3.31 Å]. Se has 4 O (1 at 1.64, 2 at 1.65 and 1 at 1.66 Å) [SeO₄ tetrahedron, angles 104 to 114°]. O1 has 1 Se at 1.66 Å and 3 Sr (1 at 2.64, 1 at 2.73 and 1 at 3.00 Å). O2 has 1 Se at 1.65 Å and 2 Sr at 2.58 and 2.66 Å. O3 has 1 Se at 1.65 Å and 2 Sr at 2.58 and 2.74 Å. O4 has 1 Se at 1.64 Å and 2 Sr at 2.57 and 2.67 Å.", "Formation energy: −1.858 eV per atom, from fcc Sr (space group Fm-3m, ferromagnetic in r²SCAN, unlike the real metal; the moments lower it by about 8 meV per atom), trigonal Se (space group P3_121) and O₂ molecules.", "Magnetism: no moments survive from a start with parallel spins.", "Band gap (r²SCAN): 4.62 eV, indirect, from the zone-boundary point k = (0.5, 0, 0) to Γ. The least direct gap is 4.63 eV, at Γ. Here k is in the reciprocal axes of the conventional cell."]}, "run_times": {"this_calculation": ["The learned potential PET-MAD, first guess at the structure, which DFT may not use (24 atoms): 9 s on 4 vCPUs (Intel Xeon).", "VASP, r²SCAN single point (24 atoms, 16 k-points, spin-polarised, light settings): 7.7 min on 4 vCPUs (AMD EPYC).", "VASP, r²SCAN single point (24 atoms, 60 k-points): 3.4 min on 16 vCPUs (Intel Xeon).", "The learned potential PET-OMat, finite-difference Hessian to precondition DFT's relaxation (24 atoms): 12 s on 4 vCPUs (AMD EPYC).", "VASP, r²SCAN relaxation (24 atoms, 16 k-points, 5 steps): 7.7 min on 16 vCPUs (AMD EPYC).", "VASP, r²SCAN single point with band energies (24 atoms, 36 k-points, bands at 110 k-points): 7.3 min on 16 vCPUs (AMD EPYC).", "Together these used 5.5 vCPU-hours."]}}